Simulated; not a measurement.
{"formula": "CsRbCdPb", "space_group": "P2_1/m", "property": "effective masses", "method": {"name": "r²SCAN without spin–orbit coupling or phonons, as the bare bands' conductivity masses, averaged over each edge's carriers at 300 K", "program": "The DFT code and BoltzTraP2 26.3.1", "known_error": "In our tests against HSE06 with spin–orbit coupling, r²SCAN's mean masses were 8% off for the electrons of 12 semiconductors and 13% off for the holes of nine, which were mostly too light."}, "notes": ["A carrier's mass is the harmonic mean over directions.", "The distance to the next band is the least at one k-point, among the states within 0.1 eV of the edge.", "Spin–orbit coupling on its heavy atoms can change the masses markedly.", "Coordinates of k are in the reciprocal axes of the conventional cell.", "The remaining notes are on the crystal's structure and ground state.", "Without spin–orbit coupling, the gap in r²SCAN of a compound of Pb, Bi or Po can be far wider than the real one, as it is in PbTe and Bi₂Te₃."], "structure": {"cell": {"a": 7.163, "b": 6.908, "c": 7.682, "beta": 106.96}, "sites": [["Cs", "2e", 0.4607, 0.25, 0.8231], ["Rb", "2e", 0.8098, 0.25, 0.495], ["Cd", "2a", 0, 0, 0], ["Pb", "2e", 0.2375, 0.25, 0.2692]], "relaxed_in": "r²SCAN", "starting_structure": "a calculated one from the Open Quantum Materials Database"}, "values": {"electron_mass_mₑ": 0.61, "electron_masses_by_direction_mₑ": {"along b": 0.42, "at 7° from [10−1]": 0.61, "at 3° from [101]": 1.1}, "electron_density_of_states_mass_mₑ": 0.67, "effective_density_of_conduction_states_at_300_K_per_cm3": 1.4e+19, "conduction_bottom_at": "Γ", "distance_to_the_next_conduction_band_eV": 0.21, "hole_mass_mₑ": 2.0, "hole_masses_by_direction_mₑ": {"at 13° from [10−1]": 1.3, "along b": 2.7, "at 18° from [101]": 3.2}, "hole_density_of_states_mass_mₑ": 5.1, "effective_density_of_valence_states_at_300_K_per_cm3": 2.9e+20, "valence_top_at": "near k = (0.3, 0, −0.54)", "distance_to_the_next_valence_band_eV": 0.18}, "ground_state": {"method": "r²SCAN", "program": "dft", "energy_above_hull_meV_per_atom": 0, "magnetic_order": "none"}, "run_times": {"this_property": ["r²SCAN single point with band energies, 2 runs (8 atoms, 72 k-points): 22 s (bands at 1 k-point) and 39 s (bands at 48 k-points) on 4 vCPUs (Intel Xeon).", "r²SCAN single point with band energies, 5 runs (8 atoms, 72 k-points): from 8 s (bands at 265 k-points) to 34 s (bands at 320 k-points) on 16 vCPUs, summing to 95 s.", "BoltzTraP2, band interpolation and Boltzmann transport (8 atoms, 6 bands, 713 irreducible k-points): 40 s on 4 vCPUs (Intel Xeon).", "Together these used 32 vCPU-minutes."]}}